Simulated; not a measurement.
{"formula": "C4H5CdN2O4P", "space_group": "P2_1/c", "property": "one free layer's structure and bands, and the energy to peel it off the crystal", "method": {"name": "r²SCAN+rVV10, with HSE06 for the gap that is marked so", "program": "dft", "known_error": "In our tests its exfoliation energies lay within the wide scatter of measurements for three crystals and 35% under the one measurement for a fourth, the gaps of 11 monolayers were on average a fifth narrower than tunnelling spectra give on a substrate (which itself narrows them), and the ionisation energies of three dichalcogenides were within 0.15 eV of the usual values on a substrate, so that with the narrow gaps their affinities came out 0.4 to 0.6 eV too large, while wide-gap BN's ionisation energy was 1.5 eV too small. Those tests were all without HSE06."}, "notes": ["The layer's values leave out spin–orbit coupling.", "The shortest contact between the crystal's layers is H–H.", "The layer was relaxed with about 14 Å of vacuum between its images, keeping its symmetry, and wasn't tested for distortions or unstable vibrations. Its cell is converged to about 0.3% by its stress, with any steps made between relaxations in fixed cells.", "The space group and the ground state are the bulk crystal's, as are the sizes of the errors in the later notes, though their warnings about the method hold for the layer too.", "The remaining notes are on the crystal's structure and ground state.", "The gap in r²SCAN+rVV10 is typically 20 to 30% too narrow, by our tests."], "caution": "Some of these results are doubtful; see the notes after them.", "structure": {"free_layer": {"layer_group_in_its_standard_setting": "p2_1/b11", "cell": {"a": 5.427, "b": 10.666, "gamma": 90.0}, "columns": ["element", "x", "y", "height_Å"], "atoms": [["Cd", 0.0923, 0.7855, -1.366], ["Cd", 0.4077, 0.2855, -1.366], ["Cd", 0.5923, 0.7145, 1.366], ["Cd", 0.9077, 0.2145, 1.366], ["C", 0.6518, 0.2215, -5.753], ["C", 0.8482, 0.7215, -5.753], ["C", 0.5212, 0.2559, -4.618], ["C", 0.9788, 0.7559, -4.618], ["C", 0.5775, 0.6131, -4.475], ["C", 0.9225, 0.1131, -4.475], ["C", 0.7062, 0.6459, -3.316], ["C", 0.7938, 0.1459, -3.316], ["C", 0.2062, 0.8541, 3.316], ["C", 0.2938, 0.3541, 3.316], ["C", 0.0775, 0.8869, 4.475], ["C", 0.4225, 0.3869, 4.475], ["C", 0.0212, 0.2441, 4.618], ["C", 0.4788, 0.7441, 4.618], ["C", 0.1518, 0.2785, 5.753], ["C", 0.3482, 0.7785, 5.753], ["P", 0.6036, 0.5919, -1.672], ["P", 0.8964, 0.0919, -1.672], ["P", 0.1036, 0.9081, 1.672], ["P", 0.3964, 0.4081, 1.672], ["O", 0.1212, 0.4054, -2.544], ["O", 0.3788, 0.9054, -2.544], ["O", 0.1729, 0.1145, -1.635], ["O", 0.3271, 0.6145, -1.635], ["O", 0.6633, 0.453, -1.622], ["O", 0.8367, 0.953, -1.622], ["O", 0.7469, 0.6726, -0.674], ["O", 0.7531, 0.1726, -0.674], ["O", 0.2469, 0.8274, 0.674], ["O", 0.2531, 0.3274, 0.674], ["O", 0.1633, 0.047, 1.622], ["O", 0.3367, 0.547, 1.622], ["O", 0.6729, 0.3855, 1.635], ["O", 0.8271, 0.8855, 1.635], ["O", 0.6212, 0.0946, 2.544], ["O", 0.8788, 0.5946, 2.544], ["N", 0.6462, 0.6503, -5.688], ["N", 0.8538, 0.1503, -5.688], ["N", 0.5932, 0.2183, -3.407], ["N", 0.9068, 0.7183, -3.407], ["N", 0.0932, 0.2817, 3.407], ["N", 0.4068, 0.7817, 3.407], ["N", 0.1462, 0.8497, 5.688], ["N", 0.3538, 0.3497, 5.688], ["H", 0.5932, 0.2524, -6.736], ["H", 0.9069, 0.7524, -6.736], ["H", 0.1427, 0.8139, -4.662], ["H", 0.3573, 0.3139, -4.662], ["H", 0.0876, 0.0558, -4.405], ["H", 0.4124, 0.5558, -4.405], ["H", 0.1847, 0.4882, -2.257], ["H", 0.3153, 0.9882, -2.257], ["H", 0.548, 0.9065, -2.187], ["H", 0.9519, 0.4065, -2.187], ["H", 0.048, 0.5935, 2.187], ["H", 0.452, 0.0935, 2.187], ["H", 0.6847, 0.0118, 2.257], ["H", 0.8153, 0.5118, 2.257], ["H", 0.5876, 0.4442, 4.405], ["H", 0.9124, 0.9442, 4.405], ["H", 0.6427, 0.6861, 4.662], ["H", 0.8573, 0.1861, 4.662], ["H", 0.0932, 0.2476, 6.736], ["H", 0.4068, 0.7476, 6.736]], "relaxed_in": "r²SCAN+rVV10"}, "bulk_crystal": {"cell": {"a": 12.379, "b": 5.455, "c": 10.721, "beta": 93.21}, "sites": [["Cd", "4e", 0.1088, 0.0939, 0.2197], ["C", "4e", 0.2689, 0.7308, 0.3799], ["C", "4e", 0.3669, 0.0276, 0.2842], ["C", "4e", 0.3656, 0.6388, 0.4352], ["C", "4e", 0.4611, 0.5608, 0.8439], ["P", "4e", 0.137, 0.6052, 0.4158], ["O", "4e", 0.0564, 0.7427, 0.3276], ["O", "4e", 0.1266, 0.6605, 0.5534], ["O", "4e", 0.1408, 0.1686, 0.8906], ["O", "4e", 0.2037, 0.118, 0.6065], ["N", "4e", 0.2718, 0.577, 0.8028], ["N", "4e", 0.4611, 0.7423, 0.418], ["H", "4e", 0.1724, 0.5481, 0.1026], ["H", "4e", 0.1849, 0.1837, 0.5219], ["H", "4e", 0.3666, 0.0223, 0.9948], ["H", "4e", 0.3656, 0.1831, 0.2213], ["H", "4e", 0.4615, 0.5278, 0.1679]], "relaxed_in": "r²SCAN+rVV10", "starting_structure": "a measured one from the Crystallography Open Database"}}, "values": {"exfoliation_energy_meV_per_Å2": 16.2, "exfoliation_energy_meV_per_atom": 14, "layer_band_gap_eV": 3.2, "layer_gap_is_direct": true, "layer_valence_top_at": "Γ", "layer_conduction_bottom_at": "Γ", "layer_band_gap_hse06_eV": 4.39, "layer_ionisation_energy_eV": 6.09, "layer_electron_affinity_eV": 2.89, "layer_magnetic_order": "none", "layer_thickness_between_outermost_nuclei_Å": 13.47, "layer_strain_when_freed_percent": -0.5, "layer_spacing_in_the_crystal_Å": 12.36, "shortest_contact_between_layers_Å": 2.31}, "ground_state": {"method": "r²SCAN+rVV10", "program": "dft", "energy_above_hull_meV_per_atom": 209, "magnetic_order": "none"}, "notes_on_the_results": {"notes": ["The layer changes its shape when it's freed, with atoms moving by up to 0.8 Å.", "Where the edges lie is less sure than the gap, since other valleys may come close.", "In HSE06, by the DFT code, at the same positions and without spin–orbit coupling, the layer's gap is 4.39 eV, direct or nearly so. The crystal's gap in HSE06 is 4.00 eV."]}, "run_times": {"this_property": ["r²SCAN+rVV10 single point, 12 runs (68 atoms): from 19 s (15 k-points, cell with vacuum) to 46 s (45 k-points) on 16 vCPUs (Intel Xeon), summing to 6.4 min.", "r²SCAN+rVV10 relaxation in a fixed cell, 5 runs (68 atoms): from 34 s (15 k-points, cell with vacuum, 6 steps) to 1.8 min (45 k-points, 11 steps) on 16 vCPUs (Intel Xeon), summing to 5.0 min.", "r²SCAN+rVV10 single point with band energies, 2 runs (68 atoms, 15 k-points, cell with vacuum): 36 s (bands at 10 k-points) and 61 s (bands at 38 k-points) on 16 vCPUs (Intel Xeon).", "HSE06 single point with band energies, 2 runs (68 atoms): 50 s (18 k-points, bands at 1 k-point) and 60 s (6 k-points, bands at 3 k-points, cell with vacuum) on 32 vCPUs (Intel Xeon).", "Together these used 4.5 vCPU-hours."]}}